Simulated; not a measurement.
{"formula": "GaVO3", "space_group": "P6_3/mmc", "property": "band gap and magnetic moments under pressure", "method": {"name": "r²SCAN+U (U = 1 eV on V), from cells of slightly less and more volume with the shape and atoms relaxed, at 0 K", "program": "dft", "known_error": "In our tests of r²SCAN on nine mostly stiff crystals without moments, the gap's dE/d ln V was on average 1.0 eV from the measured one and its dE/dP 7 meV per GPa, though a soft crystal's error per GPa can be many times that, and those tests say nothing of a magnet's slopes."}, "notes": ["The remaining notes are on the crystal's structure and ground state.", "In our tests on oxides, the gap in r²SCAN with a U missed measured ones by 0.5 eV on average, and was about as often too wide as too narrow.", "r²SCAN+U can choose the wrong magnetic order, or give one to a crystal that really has none."], "caution": "Some of these results are doubtful; see the notes after them.", "values": {"gap_slope_with_pressure_meV_per_GPa": -6.7, "gap_slope_with_log_volume_eV": 1.46, "least_direct_gap_slope_with_log_volume_eV": 1.46, "log_moment_slope_with_log_volume": 0.08, "hydrostatic_bulk_modulus_GPa": 216}, "structure": {"cell": {"a": 3.212, "c": 11.615}, "sites": [["Ga", "2c", "1/3", "2/3", 0.25], ["V", "2a", 0, 0, 0], ["O", "2b", 0, 0, 0.25], ["O", "4f", "1/3", "2/3", 0.0805]], "relaxed_in": "r²SCAN+U (U = 1 eV on V)", "starting_structure": "a calculated one from the Alexandria database"}, "ground_state": {"method": "r²SCAN+U", "program": "dft", "energy_above_hull_meV_per_atom": 63, "band_gap_eV": 1.31, "magnetic_order": "ferromagnetic", "kind_of_order_is_decided_in_this_method": false}, "notes_on_the_results": {"notes": ["With 2% less and more volume (steps of 0.02 in ln V), and the shape and atoms relaxed, in the same magnetic order, the pressure changes by +4.52 and −4.14 GPa, which is a bulk modulus of 216 GPa. Each 1% of volume changes a by 0.28% and c by 0.45%.", "The r²SCAN+U gap changes by −30 meV when squeezed and by +28 meV when stretched, so dE/d ln V is 1.46 eV and dE/dP is −6.7 meV per GPa.", "The least direct gap changes by −30 meV when squeezed and by +28 meV when stretched, so its dE/d ln V is 1.46 eV and its dE/dP is −6.8 meV per GPa.", "The integral of the spin density's size, which is 0.41 μB per atom, changes by −0.16% when squeezed and by +0.18% when stretched, so d ln m/d ln V is 0.08. The net moment doesn't change.", "In this method a strain lowers the structure's energy, so it is mechanically unstable, and these results are for it with its symmetry kept.", "The remaining notes are on the crystal's structure and ground state.", "The crystal lies 63 meV per atom above another structure of this formula, one from our own calculations in space group C2/c.", "The magnetic order is undecided, since the lowest states are too close to rank with confidence.", "The gap depends on the order: in r²SCAN+U and on the same k-points, another state, with opposed spins and no net moment, has a gap that is 0.09 eV wider."]}, "run_times": {"this_property": ["r²SCAN+U relaxation in a fixed cell, 7 runs (10 atoms, 576 k-points, spin-polarised): from 9 s to 13 s (both of those: 3 steps) on 16 vCPUs (AMD EPYC), summing to 79 s.", "r²SCAN+U single point with band energies, 3 runs (10 atoms, 576 k-points, bands at 48 k-points, spin-polarised): 20 to 22 s each on 4 vCPUs (AMD EPYC), summing to 62 s.", "Together these used 25 vCPU-minutes."]}}